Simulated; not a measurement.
{"formula": "LaNbO3(TeO3)", "space_group": "P-1", "property": "vacancy", "of": {"defect": "O vacancy", "site": ["O", "2i", 0.0004, 0.101, 0.7874], "charge": 0}, "method": {"name": "r²SCAN supercell, relaxed in a fixed cell", "program": "dft", "known_error": "In 25 pure metals the vacancy's energy was 0.3 eV from the measured one on average and up to 1.1 eV off, and O's in twelve oxides 0.8 eV and up to 1.9; no alloy or metallic compound was checked, and of magnetic compounds only two oxides, whose O vacancies were 0.3 and 0.9 eV too high."}, "notes": ["It is in a supercell of 72 atoms that repeats every 10.1 Å.", "In the compound the chemical potential of O is at most its element's, and wherever it is lower, the vacancy costs less by as much.", "Only the neutral defect was calculated, though in a crystal with a gap a charged one may cost less.", "An element's sites are numbered in the order in which the structure lists them.", "The values leave out spin–orbit coupling.", "The remaining notes are on the crystal's structure and ground state.", "In a wide-gap oxide of Ti, V, Nb, Ta, Mo or W, the gap in r²SCAN is typically 0 to 15% below the measured edge of absorption, by our tests."], "values": {"formation_energy_with_its_atom_put_in_its_element_eV": 3.15, "the_same_with_no_atom_moved_eV": 3.77, "element_as": "O₂ molecules", "change_of_net_moment_muB": 0.0}, "structure": {"cell": {"a": 6.81, "b": 7.438, "c": 10.794, "alpha": 79.72, "beta": 76.99, "gamma": 89.75}, "sites": [["La", "2i", 0.1713, 0.2158, 0.1546], ["La", "2i", 0.2608, 0.3601, 0.495], ["Nb", "2i", 0.315, 0.0445, 0.8027], ["Nb", "2i", 0.3261, 0.5402, 0.8003], ["Te", "2i", 0.1696, 0.7012, 0.2003], ["Te", "2i", 0.236, 0.87, 0.4977], ["O", "2i", 0.0004, 0.101, 0.7874], ["O", "2i", 0.0072, 0.4804, 0.8195], ["O", "2i", 0.0319, 0.1787, 0.4043], ["O", "2i", 0.1058, 0.6269, 0.3837], ["O", "2i", 0.2131, 0.7848, 0.8179], ["O", "2i", 0.2493, 0.0663, 0.969], ["O", "2i", 0.3177, 0.4459, 0.9643], ["O", "2i", 0.3185, 0.0419, 0.5895], ["O", "2i", 0.3486, 0.6509, 0.5731], ["O", "2i", 0.3564, 0.3149, 0.7193], ["O", "2i", 0.3956, 0.3897, 0.2583], ["O", "2i", 0.4156, 1.0019, 0.2193]], "relaxed_in": "r²SCAN", "starting_structure": "a measured one from the Crystallography Open Database"}, "ground_state": {"method": "r²SCAN", "program": "dft", "energy_above_hull_meV_per_atom": 0, "magnetic_order": "none"}, "notes_on_the_results": {"notes": ["Of the sites that DFT relaxed, the cheapest is O1.", "Relaxing moves the nearest atoms: 1 Te by 0.25 Å inwards; 1 Nb by 0.02 Å outwards. The only distance that shortens by 0.4 Å or more, to under 3.6 Å, is O–Te, from 3.96 to 3.48 Å.", "The crystal's gap in r²SCAN is 3.87 eV, and the vacancy leaves 2.0 electrons in it, about 1.3 eV above the valence band. Its empty levels lie down to about 0.1 eV under the conduction band.", "A learned potential (PET-OMat) gave DFT its first guesses, and found no other low minimum by pushing the atoms around this vacancy. Also relaxed: O2, 0.17 eV higher (its largest move is O's 0.32 Å and its highest filled level lies about 1.4 eV above the valence band); O3, 0.29 eV higher (its largest move is Te's 0.20 Å and its highest filled level lies about 1.3 eV above the valence band); O8, 0.42 eV higher (its largest move is O's 0.23 Å and its highest filled level lies about 1.5 eV above the valence band); O4, 0.48 eV higher; O9, 0.64 eV higher; O6, 1.12 eV higher; O5 from the undistorted crystal, 3.01 eV higher. O12 doesn't count, since on relaxing a neighbour moves into the vacancy. Further sites were relaxed only with that potential, which puts O7, O10 and O11 higher, though it can misrank them."]}, "run_times": {"this_property": ["The learned potential PET-OMat, relaxations of a supercell with a vacancy (71 atoms, 12 defect positions): 3.1 min on 16 vCPUs (AMD EPYC).", "r²SCAN relaxation in a fixed cell, 14 runs (8 k-points): from 36 s (72 atoms, 6 steps) to 3.7 min (71 atoms, 24 steps) on 16 vCPUs (Intel Xeon), summing to 22 min.", "r²SCAN single point, 38 runs: from 13 s (36 atoms, 16 k-points) to 2.0 min (71 atoms, 8 k-points, spin-polarised) on 16 vCPUs (Intel Xeon), summing to 32 min.", "Together these used 15 vCPU-hours.", "Its runs, timed or not, include those on the perfect crystal, but not any shared ones behind its element's energy."]}}